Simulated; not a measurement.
{"formula": "KSc(SeO3)2", "space_group": "Pnma", "property": "effective masses", "method": {"name": "r²SCAN without spin–orbit coupling or phonons, as the bare bands' conductivity masses, averaged over each edge's carriers at 300 K", "program": "The DFT code and BoltzTraP2 26.3.1"}, "notes": ["A carrier's mass is the harmonic mean over directions.", "The distance to the next band is the least at one k-point, among the states within 0.1 eV of the edge.", "Coordinates of k are in the reciprocal axes of the conventional cell.", "The remaining notes are on the crystal's structure and ground state.", "The gap in r²SCAN is typically 20 to 30% too narrow, by our tests."], "caution": "Some of these results are doubtful; see the notes after them.", "structure": {"cell": {"a": 13.2, "b": 5.569, "c": 8.31}, "sites": [["K", "4c", 0.1261, 0.25, 0.0077], ["Sc", "4c", 0.3989, 0.25, 0.1993], ["Se", "4c", 0.2043, 0.25, 0.4917], ["Se", "4c", 0.4357, 0.25, 0.7886], ["O", "4c", 0.3278, 0.25, 0.4301], ["O", "4c", 0.4739, 0.25, 0.9821], ["O", "8d", -0.0016, 0.5142, 0.2104], ["O", "8d", 0.2062, 0.0122, 0.6201]], "relaxed_in": "r²SCAN", "starting_structure": "a calculated one from the Materials Cloud three-dimensional crystals database, as copied in the data set Massive Atomic Diversity"}, "values": {"electron_mass_mₑ": 4.0, "electron_masses_by_direction_mₑ": {"along b": 2.4, "along c": 4.8, "along a": 8.2}, "electron_density_of_states_mass_mₑ": 6.0, "effective_density_of_conduction_states_at_300_K_per_cm3": 3.6e+20, "conduction_bottom_at": "near k = (0, 0, 0.42)", "distance_to_the_next_conduction_band_eV": 0.0, "hole_mass_mₑ": 2.1, "hole_masses_by_direction_mₑ": {"along a": 1.2, "along c": 2.3, "along b": 5.9}, "hole_density_of_states_mass_mₑ": 2.5, "effective_density_of_valence_states_at_300_K_per_cm3": 9.9e+19, "valence_top_at": "Γ", "distance_to_the_next_valence_band_eV": 0.19}, "ground_state": {"method": "r²SCAN", "program": "dft", "energy_above_hull_meV_per_atom": 0, "magnetic_order": "none"}, "notes_on_the_results": {"on_the_method": {"known_error": "We have no test on bands as narrow as its electrons', whose masses depend strongly on the functional, and whose real carriers often hop as small polarons, while in our tests the holes' masses of nine semiconductors were 13% off HSE06's."}}, "run_times": {"this_property": ["r²SCAN single point with band energies, 6 runs (40 atoms, 16 k-points): from 21 s (bands at 26 k-points) to 85 s (bands at 320 k-points) on 16 vCPUs (AMD EPYC), summing to 6.3 min.", "r²SCAN single point with band energies (40 atoms, 16 k-points, bands at 1 k-point): 22 s on 4 vCPUs (AMD EPYC).", "BoltzTraP2, band interpolation and Boltzmann transport (40 atoms, 14 bands, 524 irreducible k-points): 14 s on 4 vCPUs (AMD EPYC).", "Together these used 1.7 vCPU-hours."]}}